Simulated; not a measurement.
{"series": "exchange with a surface group, as the face changes (reaction: GeCl₄(g) + H* → GeCl₃* + HCl(g); crystal: Si; cover of the other sites: H; at a surface Si atom)", "what_changes": "the face", "about": "These values are gathered from the members' own records, and the series may have further members that aren't given here. A pair of members is compared in the methods that have both. The methods disagree on it if two put it in opposite orders, each by more than any stated margin, and it's otherwise too close to tell if one is within that margin. Signs are counted likewise. A percentage is null where the mean size is within the margin. Agreement between methods doesn't show that they're right.", "quantities": [{"quantity": "the barrier from the lowest earlier minimum on the surface to the saddle, in eV", "methods_and_checks": ["Plane-wave PAW DFT on slabs in the DFT code, with no zero-point terms. A learned potential proposed the structures, r²SCAN+rVV10 converged them, and any other method is a single point on those. This sort of step hasn't been checked against measurements. Where 17 of our saddles' energies from the gas were set against experiments, mostly for small molecules on silicon and metals, r²SCAN+rVV10 was off by 0.38 eV on average (70% of their mean size), and too low in 16. On the same structures the error was 0.30 eV (55%) in rev-vdW-DF2, 0.28 eV (51%) in RPBE. RPBE has no dispersion term, so can put a state that dispersion binds, as it does a large adsorbed molecule, far too high. The methods' agreement is therefore also counted without it. A value “on a cluster” is a hybrid's on the slab, corrected to the named method on a cluster that is cut from it, and so isn't independent of that hybrid's."], "members": [{"member": "(001)-2×1", "r²SCAN+rVV10": 1.64, "CCSD(T) on a cluster": 1.91, "HSE06-D3(BJ)": 1.64, "rev-vdW-DF2": 1.46, "RPBE": 2.03, "ωB97M-V": 1.84}, {"member": "(111)", "r²SCAN+rVV10": 2.22, "CCSD(T) on a cluster": 2.54, "HSE06-D3(BJ)": 2.23, "rev-vdW-DF2": 2.0, "RPBE": 2.6, "ωB97M-V on a cluster": 2.52}], "agreement": {"margin": 0.03, "all methods but CCSD(T) on a cluster and RPBE and ωB97M-V on a cluster": {"on_each_member's_sign": {"agree": 2, "disagree": 0}, "on_each_pair's_order": {"agree": 1, "disagree": 0}}, "all methods": {"on_each_member's_sign": {"agree": 2, "disagree": 0}, "on_each_pair's_order": {"agree": 1, "disagree": 0}}, "HSE06-D3(BJ) against r²SCAN+rVV10": {"on_each_member's_sign": {"agree": 2, "disagree": 0}, "on_each_pair's_order": {"agree": 1, "disagree": 0}, "mean_difference": 0.005, "mean_absolute_difference_as_percent_of_the_mean_size": 0.3, "mean_absolute_difference_in_changes_between_members_as_percent_of_their_mean_size": 1.7}, "rev-vdW-DF2 against r²SCAN+rVV10": {"on_each_member's_sign": {"agree": 2, "disagree": 0}, "on_each_pair's_order": {"agree": 1, "disagree": 0}, "mean_difference": -0.2, "mean_absolute_difference_as_percent_of_the_mean_size": 10.4, "mean_absolute_difference_in_changes_between_members_as_percent_of_their_mean_size": 6.9}, "CCSD(T) on a cluster against r²SCAN+rVV10": {"on_each_member's_sign": {"agree": 2, "disagree": 0}, "on_each_pair's_order": {"agree": 1, "disagree": 0}, "mean_difference": 0.295, "mean_absolute_difference_as_percent_of_the_mean_size": 15.3, "mean_absolute_difference_in_changes_between_members_as_percent_of_their_mean_size": 8.6}, "RPBE against r²SCAN+rVV10": {"on_each_member's_sign": {"agree": 2, "disagree": 0}, "on_each_pair's_order": {"agree": 1, "disagree": 0}, "mean_difference": 0.385, "mean_absolute_difference_as_percent_of_the_mean_size": 19.9, "mean_absolute_difference_in_changes_between_members_as_percent_of_their_mean_size": 1.7}}}, {"quantity": "the largest rise on the whole way from the reactants to the products, any desorption included, in eV", "methods_and_checks": ["Plane-wave PAW DFT on slabs in the DFT code, with no zero-point terms. A learned potential proposed the structures, r²SCAN+rVV10 converged them, and any other method is a single point on those. This sort of step hasn't been checked against measurements. Where 17 of our saddles' energies from the gas were set against experiments, mostly for small molecules on silicon and metals, r²SCAN+rVV10 was off by 0.38 eV on average (70% of their mean size), and too low in 16. On the same structures the error was 0.30 eV (55%) in rev-vdW-DF2, 0.28 eV (51%) in RPBE. RPBE has no dispersion term, so can put a state that dispersion binds, as it does a large adsorbed molecule, far too high. The methods' agreement is therefore also counted without it. A value “on a cluster” is a hybrid's on the slab, corrected to the named method on a cluster that is cut from it, and so isn't independent of that hybrid's."], "members": [{"member": "(001)-2×1", "r²SCAN+rVV10": 1.64, "CCSD(T) on a cluster": 1.91, "HSE06-D3(BJ)": 1.64, "rev-vdW-DF2": 1.46, "RPBE": 2.36, "ωB97M-V": 1.84}, {"member": "(111)", "r²SCAN+rVV10": 2.22, "CCSD(T) on a cluster": 2.54, "HSE06-D3(BJ)": 2.23, "rev-vdW-DF2": 2.0, "RPBE": 2.76, "ωB97M-V on a cluster": 2.52}], "agreement": {"margin": 0.03, "all methods but CCSD(T) on a cluster and RPBE and ωB97M-V on a cluster": {"on_each_member's_sign": {"agree": 2, "disagree": 0}, "on_each_pair's_order": {"agree": 1, "disagree": 0}}, "all methods": {"on_each_member's_sign": {"agree": 2, "disagree": 0}, "on_each_pair's_order": {"agree": 1, "disagree": 0}}, "HSE06-D3(BJ) against r²SCAN+rVV10": {"on_each_member's_sign": {"agree": 2, "disagree": 0}, "on_each_pair's_order": {"agree": 1, "disagree": 0}, "mean_difference": 0.005, "mean_absolute_difference_as_percent_of_the_mean_size": 0.3, "mean_absolute_difference_in_changes_between_members_as_percent_of_their_mean_size": 1.7}, "rev-vdW-DF2 against r²SCAN+rVV10": {"on_each_member's_sign": {"agree": 2, "disagree": 0}, "on_each_pair's_order": {"agree": 1, "disagree": 0}, "mean_difference": -0.2, "mean_absolute_difference_as_percent_of_the_mean_size": 10.4, "mean_absolute_difference_in_changes_between_members_as_percent_of_their_mean_size": 6.9}, "CCSD(T) on a cluster against r²SCAN+rVV10": {"on_each_member's_sign": {"agree": 2, "disagree": 0}, "on_each_pair's_order": {"agree": 1, "disagree": 0}, "mean_difference": 0.295, "mean_absolute_difference_as_percent_of_the_mean_size": 15.3, "mean_absolute_difference_in_changes_between_members_as_percent_of_their_mean_size": 8.6}, "RPBE against r²SCAN+rVV10": {"on_each_member's_sign": {"agree": 2, "disagree": 0}, "on_each_pair's_order": {"agree": 1, "disagree": 0}, "mean_difference": 0.63, "mean_absolute_difference_as_percent_of_the_mean_size": 32.6, "mean_absolute_difference_in_changes_between_members_as_percent_of_their_mean_size": 31.0}}}, {"quantity": "the saddle's energy from the gas, in eV", "methods_and_checks": ["Plane-wave PAW DFT on slabs in the DFT code, with no zero-point terms. A learned potential proposed the structures, r²SCAN+rVV10 converged them, and any other method is a single point on those. This sort of step hasn't been checked against measurements. Where 17 of our saddles' energies from the gas were set against experiments, mostly for small molecules on silicon and metals, r²SCAN+rVV10 was off by 0.38 eV on average (70% of their mean size), and too low in 16. On the same structures the error was 0.30 eV (55%) in rev-vdW-DF2, 0.28 eV (51%) in RPBE. RPBE has no dispersion term, so can put a state that dispersion binds, as it does a large adsorbed molecule, far too high. The methods' agreement is therefore also counted without it. A value “on a cluster” is a hybrid's on the slab, corrected to the named method on a cluster that is cut from it, and so isn't independent of that hybrid's."], "members": [{"member": "(001)-2×1", "r²SCAN+rVV10": 1.32, "CCSD(T) on a cluster": 1.5, "HSE06-D3(BJ)": 1.16, "rev-vdW-DF2": 1.14, "RPBE": 2.36, "ωB97M-V": 1.42}, {"member": "(111)", "r²SCAN+rVV10": 1.95, "CCSD(T) on a cluster": 2.15, "HSE06-D3(BJ)": 1.8, "rev-vdW-DF2": 1.71, "RPBE": 2.76, "ωB97M-V on a cluster": 2.12}], "agreement": {"margin": 0.03, "all methods but CCSD(T) on a cluster and RPBE and ωB97M-V on a cluster": {"on_each_member's_sign": {"agree": 2, "disagree": 0}, "on_each_pair's_order": {"agree": 1, "disagree": 0}}, "all methods": {"on_each_member's_sign": {"agree": 2, "disagree": 0}, "on_each_pair's_order": {"agree": 1, "disagree": 0}}, "HSE06-D3(BJ) against r²SCAN+rVV10": {"on_each_member's_sign": {"agree": 2, "disagree": 0}, "on_each_pair's_order": {"agree": 1, "disagree": 0}, "mean_difference": -0.155, "mean_absolute_difference_as_percent_of_the_mean_size": 9.5, "mean_absolute_difference_in_changes_between_members_as_percent_of_their_mean_size": 1.6}, "rev-vdW-DF2 against r²SCAN+rVV10": {"on_each_member's_sign": {"agree": 2, "disagree": 0}, "on_each_pair's_order": {"agree": 1, "disagree": 0}, "mean_difference": -0.21, "mean_absolute_difference_as_percent_of_the_mean_size": 12.8, "mean_absolute_difference_in_changes_between_members_as_percent_of_their_mean_size": 9.5}, "CCSD(T) on a cluster against r²SCAN+rVV10": {"on_each_member's_sign": {"agree": 2, "disagree": 0}, "on_each_pair's_order": {"agree": 1, "disagree": 0}, "mean_difference": 0.19, "mean_absolute_difference_as_percent_of_the_mean_size": 11.6, "mean_absolute_difference_in_changes_between_members_as_percent_of_their_mean_size": 3.2}, "RPBE against r²SCAN+rVV10": {"on_each_member's_sign": {"agree": 2, "disagree": 0}, "on_each_pair's_order": {"agree": 1, "disagree": 0}, "mean_difference": 0.925, "mean_absolute_difference_as_percent_of_the_mean_size": 56.6, "mean_absolute_difference_in_changes_between_members_as_percent_of_their_mean_size": 36.5}}}, {"quantity": "the adsorption energy, in eV", "methods_and_checks": ["Plane-wave PAW DFT on slabs in the DFT code, with no zero-point terms. A learned potential proposed the structures, r²SCAN+rVV10 converged them, and any other method is a single point on those. This sort of step hasn't been checked against measurements. Where 17 of our saddles' energies from the gas were set against experiments, mostly for small molecules on silicon and metals, r²SCAN+rVV10 was off by 0.38 eV on average (70% of their mean size), and too low in 16. On the same structures the error was 0.30 eV (55%) in rev-vdW-DF2, 0.28 eV (51%) in RPBE. RPBE has no dispersion term, so can put a state that dispersion binds, as it does a large adsorbed molecule, far too high. The methods' agreement is therefore also counted without it. A value “on a cluster” is a hybrid's on the slab, corrected to the named method on a cluster that is cut from it, and so isn't independent of that hybrid's."], "members": [{"member": "(001)-2×1", "r²SCAN+rVV10": -0.32, "CCSD(T) on a cluster": -0.41, "HSE06-D3(BJ)": -0.48, "rev-vdW-DF2": -0.32, "RPBE": 0.33, "ωB97M-V": -0.42}, {"member": "(111)", "r²SCAN+rVV10": -0.27, "CCSD(T) on a cluster": -0.39, "HSE06-D3(BJ)": -0.43, "rev-vdW-DF2": -0.29, "RPBE": 0.16, "ωB97M-V on a cluster": -0.4}], "agreement": {"margin": 0.03, "all methods but CCSD(T) on a cluster and RPBE and ωB97M-V on a cluster": {"on_each_member's_sign": {"agree": 2, "disagree": 0}, "on_each_pair's_order": {"agree": 0, "disagree": 0, "too_close_to_tell": 1}}, "all methods": {"on_each_member's_sign": {"agree": 0, "disagree": 2}, "on_each_pair's_order": {"agree": 0, "disagree": 1}}, "HSE06-D3(BJ) against r²SCAN+rVV10": {"on_each_member's_sign": {"agree": 2, "disagree": 0}, "on_each_pair's_order": {"agree": 1, "disagree": 0}, "mean_difference": -0.16, "mean_absolute_difference_as_percent_of_the_mean_size": 54.2, "mean_absolute_difference_in_changes_between_members_as_percent_of_their_mean_size": 0.0}, "rev-vdW-DF2 against r²SCAN+rVV10": {"on_each_member's_sign": {"agree": 2, "disagree": 0}, "on_each_pair's_order": {"agree": 0, "disagree": 0, "too_close_to_tell": 1}, "mean_difference": -0.01, "mean_absolute_difference_as_percent_of_the_mean_size": 3.4, "mean_absolute_difference_in_changes_between_members_as_percent_of_their_mean_size": 40.0}, "CCSD(T) on a cluster against r²SCAN+rVV10": {"on_each_member's_sign": {"agree": 2, "disagree": 0}, "on_each_pair's_order": {"agree": 0, "disagree": 0, "too_close_to_tell": 1}, "mean_difference": -0.105, "mean_absolute_difference_as_percent_of_the_mean_size": 35.6, "mean_absolute_difference_in_changes_between_members_as_percent_of_their_mean_size": 60.0}, "RPBE against r²SCAN+rVV10": {"on_each_member's_sign": {"agree": 0, "disagree": 2}, "on_each_pair's_order": {"agree": 0, "disagree": 1}, "mean_difference": 0.54, "mean_absolute_difference_as_percent_of_the_mean_size": 183.1, "mean_absolute_difference_in_changes_between_members_as_percent_of_their_mean_size": 440.0}}}, {"quantity": "the reaction energy, in eV", "methods_and_checks": ["Plane-wave PAW DFT on slabs in the DFT code, with no zero-point terms. A learned potential proposed the structures, r²SCAN+rVV10 converged them, and any other method is a single point on those. This sort of step hasn't been checked against measurements. Where 17 of our saddles' energies from the gas were set against experiments, mostly for small molecules on silicon and metals, r²SCAN+rVV10 was off by 0.38 eV on average (70% of their mean size), and too low in 16. On the same structures the error was 0.30 eV (55%) in rev-vdW-DF2, 0.28 eV (51%) in RPBE. RPBE has no dispersion term, so can put a state that dispersion binds, as it does a large adsorbed molecule, far too high. The methods' agreement is therefore also counted without it. A value “on a cluster” is a hybrid's on the slab, corrected to the named method on a cluster that is cut from it, and so isn't independent of that hybrid's."], "members": [{"member": "(001)-2×1", "r²SCAN+rVV10": -0.25, "CCSD(T) on a cluster": -0.35, "HSE06-D3(BJ)": -0.52, "rev-vdW-DF2": -0.36, "RPBE": 0.21, "ωB97M-V": -0.33}, {"member": "(111)", "r²SCAN+rVV10": -0.13, "CCSD(T) on a cluster": -0.32, "HSE06-D3(BJ)": -0.42, "rev-vdW-DF2": -0.25, "RPBE": 0.33, "ωB97M-V on a cluster": -0.29}], "agreement": {"margin": 0.03, "all methods but CCSD(T) on a cluster and RPBE and ωB97M-V on a cluster": {"on_each_member's_sign": {"agree": 2, "disagree": 0}, "on_each_pair's_order": {"agree": 1, "disagree": 0}}, "all methods": {"on_each_member's_sign": {"agree": 0, "disagree": 2}, "on_each_pair's_order": {"agree": 0, "disagree": 0, "too_close_to_tell": 1}}, "HSE06-D3(BJ) against r²SCAN+rVV10": {"on_each_member's_sign": {"agree": 2, "disagree": 0}, "on_each_pair's_order": {"agree": 1, "disagree": 0}, "mean_difference": -0.28, "mean_absolute_difference_as_percent_of_the_mean_size": 147.4, "mean_absolute_difference_in_changes_between_members_as_percent_of_their_mean_size": 16.7}, "rev-vdW-DF2 against r²SCAN+rVV10": {"on_each_member's_sign": {"agree": 2, "disagree": 0}, "on_each_pair's_order": {"agree": 1, "disagree": 0}, "mean_difference": -0.115, "mean_absolute_difference_as_percent_of_the_mean_size": 60.5, "mean_absolute_difference_in_changes_between_members_as_percent_of_their_mean_size": 8.3}, "CCSD(T) on a cluster against r²SCAN+rVV10": {"on_each_member's_sign": {"agree": 2, "disagree": 0}, "on_each_pair's_order": {"agree": 0, "disagree": 0, "too_close_to_tell": 1}, "mean_difference": -0.145, "mean_absolute_difference_as_percent_of_the_mean_size": 76.3, "mean_absolute_difference_in_changes_between_members_as_percent_of_their_mean_size": 75.0}, "RPBE against r²SCAN+rVV10": {"on_each_member's_sign": {"agree": 0, "disagree": 2}, "on_each_pair's_order": {"agree": 1, "disagree": 0}, "mean_difference": 0.46, "mean_absolute_difference_as_percent_of_the_mean_size": 242.1, "mean_absolute_difference_in_changes_between_members_as_percent_of_their_mean_size": 0.0}}}]}